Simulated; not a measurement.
{"formula": "Nb6VRh", "space_group": "Pm-3", "property": "relaxed structure and formation energy", "method": {"name": "r²SCAN", "program": "dft", "known_error": "On magnetic metals in our tests, it missed measured formation enthalpies by 0.08 eV per atom and volumes by 2% on average. Its competing phases and elements may have used any of our builds. Put on one zero, their energies agreed within 0.13 meV per atom in nine of ten, but about one magnetic run in fifty ended in another state."}, "notes": ["A learned potential took the relaxation's first steps, and DFT finished it. No distortion of lower symmetry was looked for, except any that an order of spins or orbitals brings, so the crystal may be unstable against one.", "The hull is built from a list of measured and predicted phases of these elements, in the same method. Most of those were relaxed by a learned potential and then loosely by DFT, which in a few left the potential's cell as it was.", "In our tests the cohesive energies of 22 transition metals missed by 0.4 eV per atom on average, and a compound carries its elements' errors in proportion.", "The states at the Fermi level are averaged over about 0.1 eV.", "The formation energy is relative to bcc Nb, bcc V and fcc Rh.", "Our list of phases has no other structure of this formula, so none was compared.", "r²SCAN can give a metal moments that are too large, or that the real one lacks, and can choose the wrong order."], "values": {"formation_energy_eV_per_atom": -0.145, "energy_above_hull_meV_per_atom": 35, "cohesive_energy_eV_per_atom": 6.23, "band_gap_eV": 0.0, "states_at_fermi_level_per_eV_per_atom": 1.01, "unenhanced_sommerfeld_coefficient_mJ_per_K2_per_mol_of_atoms": 2.38, "density_g_per_cm3": 8.59, "volume_Å3_per_atom": 17.19, "magnetic_order": "ferromagnetic", "kind_of_order_is_decided_in_this_method": true, "net_moment_μB_per_formula_unit": 1.8, "dimensions_of_bonding": 3, "is_polar": false, "nearest_neighbours_Å": {"Nb–Nb": 2.58, "Nb–Rh": 2.89, "Nb–V": 2.89}, "neighbours": {"Nb": "10 Nb (2 at 2.58 and 8 at 3.16 Å), 2 V at 2.89 Å and 2 Rh at 2.89 Å", "V": "12 Nb at 2.89 Å [icosahedron]", "Rh": "12 Nb at 2.89 Å [icosahedron]"}, "lowest_mixture_of_other_formulas": [{"formula": "Nb8Rh", "space_group": "I4/mmm", "share_of_atoms": 0.75, "formation_energy_eV_per_atom": -0.157, "structure_is_from": "OQMD"}, {"formula": "Nb2V3Rh", "space_group": "P6_3/mmc", "share_of_atoms": 0.25, "formation_energy_eV_per_atom": -0.252, "structure_is_by_analogy": true}], "energy_above_that_mixture_meV_per_atom": 35}, "structure": {"cell": {"a": 5.161}, "sites": [["Nb", "6f", 0.2499, 0, 0.5], ["V", "1a", 0, 0, 0], ["Rh", "1b", 0.5, 0.5, 0.5]], "relaxed_in": "r²SCAN", "before_relaxation": {"source": "a calculated one from the Alexandria database", "space_group": "Pm-3", "cell": {"a": 5.186}, "sites": [["Nb", "6f", 0.2496, 0, 0.5], ["V", "1a", 0, 0, 0], ["Rh", "1b", 0.5, 0.5, 0.5]]}}, "run_times": {"relaxation_and_ground_state": ["The learned potential PET-OMat, first guess at the structure, which DFT may not use (8 atoms): 10 s on 4 vCPUs (AMD EPYC).", "r²SCAN single point, 7 runs: from 10 s (8 atoms, 432 k-points, light settings) to 49 s (8 atoms, 1,024 k-points, spin-polarised) on 4 vCPUs (Intel Xeon), summing to 3.1 min.", "r²SCAN single point, 5 runs (spin-polarised): from 33 s (16 atoms, 216 k-points, light settings) to 2.0 min (32 atoms, 256 k-points) on 16 vCPUs (Intel Xeon), summing to 5.6 min.", "r²SCAN relaxation, 3 runs (spin-polarised): from 10 s (8 atoms, 250 k-points, 4 steps) to 3.3 min (32 atoms, 72 k-points, 5 steps) on 16 vCPUs (Intel Xeon), summing to 4.2 min.", "r²SCAN single point with band energies (8 atoms, 1,024 k-points, bands at 100 k-points, spin-polarised): 14 s on 16 vCPUs (Intel Xeon).", "Together these used 2.9 vCPU-hours."]}}